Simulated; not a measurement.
{"formula": "IrO2", "space_group": "Pa-3", "property": "Raman spectrum", "method": {"name": "harmonic modes at Γ, from force constants by displacements in r²SCAN", "program": "The DFT code, with our own scripts for the modes and their symmetries", "known_error": "In our tests on 8 metals, half of 23 measured Raman lines were met within 2.1%, but three were 13 to 15% off."}, "notes": ["Only a few kinds of bond are examined in naming a mode's motion, so it may also stretch others.", "The lines' areas aren't calculated.", "Scattering by magnons is left out.", "The k-points can move a metal's low modes far: in our tests a denser mesh raised one by half in one metal, and made a large imaginary one real in another.", "The values leave out spin–orbit coupling.", "The remaining notes are on the crystal's structure and ground state.", "A real form can lie above another if it is made at high pressure or temperature. DFT can also misrank two forms, as r²SCAN puts rutile above anatase, and hcp Co above bcc.", "Without a U, r²SCAN can turn an insulating oxide or halide with moments into a metal.", "r²SCAN can give a metal moments that are too large, or that the real one lacks, and can choose the wrong order."], "caution": "Some of these results are doubtful; see the notes after them.", "values": {"lines_allowed_by_symmetry": 5, "strongest_line_cm-1": null, "strongest_line_percent_of_area": null, "strongest_line_efficiency_1e-9_per_cm_per_sr": null, "total_efficiency_1e-9_per_cm_per_sr": null, "lines": [{"frequency_cm-1": 338, "symmetry": "Ag", "kinetic_energy_and_motion": "O 100%"}, {"frequency_cm-1": 395, "symmetry": "Tg", "kinetic_energy_and_motion": "O 100%"}, {"frequency_cm-1": 582, "symmetry": "Eg", "kinetic_energy_and_motion": "O 100%; stretches Ir–O"}, {"frequency_cm-1": 611, "symmetry": "Tg", "kinetic_energy_and_motion": "O 100%; stretches Ir–O"}, {"frequency_cm-1": 640, "symmetry": "Tg", "kinetic_energy_and_motion": "O 100%; stretches Ir–O"}], "optical_modes_by_where_symmetry_allows_them": {"Raman": "Ag + Eg + 3Tg", "infrared": "5Tu", "neither Raman nor infrared": "2Au + 2Eu"}}, "structure": {"cell": {"a": 4.884}, "sites": [["Ir", "4a", 0, 0, 0], ["O", "8c", 0.3494, 0.3494, 0.3494]], "relaxed_in": "r²SCAN", "starting_structure": "a calculated one from the Materials Project"}, "ground_state": {"method": "r²SCAN", "program": "dft", "energy_above_hull_meV_per_atom": 82, "magnetic_order": "ferromagnetic"}, "notes_on_the_results": {"notes": ["In r²SCAN the crystal has no gap, so any laser would be in resonance.", "A separate calculation of its harmonic spectrum, by frozen waves, found no imaginary mode at its own wavevectors.", "The remaining notes are on the crystal's structure and ground state.", "The crystal lies 82 meV per atom above another structure of this formula, a measured one (COD 2101854) in space group P4_2/mnm.", "Spin–orbit coupling takes the ground state's density of states at the Fermi level from 0.48 to 0.60 per eV per atom."]}, "run_times": {"this_property": ["r²SCAN finite-difference Γ-point phonons with their ground state (12 atoms, 686 k-points, spin-polarised): 3.1 min on 16 vCPUs (AMD EPYC)."]}}